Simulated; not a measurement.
{"formula": "ZnPtO3", "space_group": "R-3", "property": "effective masses", "method": {"name": "r²SCAN without spin–orbit coupling or phonons, as the bare bands' conductivity masses, averaged over each edge's carriers at 300 K", "program": "The DFT code and BoltzTraP2 26.3.1", "known_error": "We have no test on the edges of a gap that may lie between d levels, whose masses depend strongly on the functional."}, "notes": ["A carrier's mass is the harmonic mean over directions.", "The distance to the next band is the least at one k-point, among the states within 0.1 eV of the edge.", "Coordinates of k are in the reciprocal axes of the conventional cell.", "The remaining notes are on the crystal's structure and ground state.", "The gap of an oxide of Zn, Cd, In or tetravalent Sn in r²SCAN is often half the real one."], "structure": {"cell": {"a": 5.228, "c": 13.752}, "sites": [["Zn", "6c", 0, 0, 0.1297], ["Pt", "6c", 0, 0, 0.3409], ["O", "18f", 0.0128, 0.3125, 0.2524]], "relaxed_in": "r²SCAN", "starting_structure": "a calculated one from the Alexandria database"}, "values": {"electron_mass_mₑ": 1.3, "electron_masses_by_direction_mₑ": {"in the ab plane": 1.5, "along c": 1.0}, "electron_density_of_states_mass_mₑ": 4.5, "effective_density_of_conduction_states_at_300_K_per_cm3": 2.4e+20, "conduction_bottom_at": "near k = (0.15, 0.39, 0.94)", "distance_to_the_next_conduction_band_eV": 0.56, "hole_mass_mₑ": 1.9, "hole_masses_by_direction_mₑ": {"in the ab plane": 1.6, "along c": 2.8}, "hole_density_of_states_mass_mₑ": 6.3, "effective_density_of_valence_states_at_300_K_per_cm3": 4e+20, "valence_top_at": "near k = (0.33, 0.06, 1.1)", "distance_to_the_next_valence_band_eV": 0.13}, "ground_state": {"method": "r²SCAN", "program": "dft", "energy_above_hull_meV_per_atom": 40, "magnetic_order": "none"}, "run_times": {"this_property": ["r²SCAN single point with band energies, 2 runs (10 atoms, 98 k-points): 5 s (bands at 2 k-points) and 10 s (bands at 78 k-points) on 4 vCPUs (AMD EPYC).", "r²SCAN single point with band energies, 4 runs (10 atoms, 98 k-points): from 6 s (bands at 280 k-points) to 9 s (bands at 320 k-points) on 16 vCPUs (AMD EPYC), summing to 30 s.", "BoltzTraP2, band interpolation and Boltzmann transport (10 atoms, 3 bands, 568 irreducible k-points): 7 s on 4 vCPUs (AMD EPYC).", "Together these used 9.5 vCPU-minutes."]}}